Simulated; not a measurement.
{"material": "amorphous Ti₀.₆Ba₀.₄O₁.₆ on GaN", "family": "amorphous insulators on GaN and silicon carbide", "design": {"channel": "GaN", "host": "Ti", "guest": "Ba", "share": 0.4, "nitrogen": 0}, "what": "one periodic stack of amorphous Ti₀.₆Ba₀.₄O₁.₆ and GaN(0001), with two interfaces", "formula": "Ba16Ga120Ti24H18N120O73", "method": "Quenched from the melt with the learned potential PET-MAD, and partly relaxed in r²SCAN with the channel's inner planes held. The barriers use this stack's line-up, HSE06 edges for the channel, and dielectric-dependent PBE0 edges for the vibrating glass. The channel is two mirrored halves, whose backs are capped with hydrogen and face each other across a gap.", "check_against_measurements": {"summary": "Barriers for holes were compared with 18 photoemission values from three groups, mostly of simple oxides on GaN. A change of insulator within one group's values was 0.63 eV off, against 1.03 eV for predicting no change, but among the metal oxides alone it was hardly better than predicting no change. Barriers for electrons failed the same check (1.6 eV off, no better than no change), and oxynitrides, the interface's own dipole and the other properties are unchecked.", "properties": {"barrier for holes": {"bar": "missed, with an error in a change of 0.63 eV, where 0.5 was allowed and predicting no change gives 1.03", "least_change_taken_as_resolved": "0.65 eV"}}, "failed": {"barrier for electrons": "an error in a change of 1.63 eV, against a bar of 0.50 and 1.60 for predicting no change"}}, "known_limit": "Against 12 measured cases on GaN and SiC, ten of this method's conduction edges were within about 0.8 eV, as often high as low. MgO's was about 3 eV too low, and that of an oxide of Al and Ti 1.5 eV too high. So a change in the barrier for electrons between insulators was no better than predicting none.", "caveats": ["By our own rule, a cell is partly crystallised if its cations' strongest Bragg peak is over half a perfect crystal's. Glassy ones have 0.15 to 0.4 of it, and some lie between.", "The hybrid's gaps of these glasses can miss those of real films by about 2 eV either way. Silica's is 9.9 eV against a measured 8.9 (Afanas'ev and Stesmans, 2000), and MgO's barriers on GaN are 2.3 eV for holes and 0.1 for electrons, against a measured 1.2 and 2.8 (Supardan and colleagues, 2019)."], "against_photoemission": "This very pair wasn't compared. In the check's TiO₂ on GaN, the insulator's conduction edge over the channel's valence edge is 0.53 eV above one group's measured value, and the barrier for holes is 0.34 eV above one group's measured value. This design may miss by another amount.", "quench_ps": 13.8, "partly_crystallised": false, "strongest_bragg_peak_of_the_cations": 0.183, "barriers_ev": {"electrons": 2.364, "holes": 0.192}, "r2scan_gap_at_one_k_point_ev": 2.032, "largest_force_left_ev_angstrom": 0.084, "structure_from_learned_potential": {"lattice_angstrom": [[9.567, 5.524, 0.0], [-9.567, 5.524, 0.0], [0.0, 0.0, 48.863]], "sites_fractional": [["Ga", 0.9964, 0.4989, 0.5737], ["Ga", 0.1691, 0.8359, 0.5755], ["Ga", 0.997, 0.0001, 0.5654], ["Ga", 0.1635, 0.337, 0.5745], ["Ga", 0.3316, 0.6699, 0.5738], ["Ga", 0.3275, 0.1703, 0.5765], ["Ga", 0.4947, 0.4977, 0.5744], ["Ga", 0.6628, 0.831, 0.5749], ["Ga", 0.5043, 1.0, 0.5735], ["Ga", 0.6616, 0.3285, 0.5725], ["Ga", 0.8307, 0.6606, 0.5758], ["Ga", 0.8361, 0.166, 0.5747], ["N", 0.1631, 0.6689, 0.561], ["N", 0.3354, 0.0058, 0.5626], ["N", 0.1628, 0.1696, 0.5602], ["N", 0.3309, 0.5024, 0.5608], ["N", 0.4984, 0.8313, 0.5602], ["N", 0.4943, 0.3309, 0.5611], ["N", 0.6661, 0.6642, 0.5624], ["N", 0.8288, 0.9965, 0.5597], ["N", 0.6694, 0.1644, 0.5606], ["N", 0.8293, 0.4969, 0.5608], ["N", 0.9991, 0.8316, 0.5622], ["N", 0.9972, 0.3331, 0.5608], ["Ga", 0.1665, 0.6669, 0.5212], ["Ga", 0.334, 0.0014, 0.5219], ["Ga", 0.1689, 0.1696, 0.5201], ["Ga", 0.3334, 0.5008, 0.5211], ["Ga", 0.4996, 0.8327, 0.5208], ["Ga", 0.4989, 0.333, 0.5212], ["Ga", 0.6665, 0.6662, 0.5219], ["Ga", 0.8303, 0.9996, 0.5199], ["Ga", 0.6672, 0.1661, 0.5209], ["Ga", 0.833, 0.4995, 0.521], ["Ga", 1.0, 0.8304, 0.5206], ["Ga", 0.9996, 0.3331, 0.5211], ["N", 0.0, 0.5, 0.508], ["N", 0.1667, 0.8333, 0.508], ["N", 0.0, 0.0, 0.508], ["N", 0.1667, 0.3333, 0.508], ["N", 0.3333, 0.6667, 0.508], ["N", 0.3333, 0.1667, 0.508], ["N", 0.5, 0.5, 0.508], ["N", 0.6667, 0.8333, 0.508], ["N", 0.5, 0.0, 0.508], ["N", 0.6667, 0.3333, 0.508], ["N", 0.8333, 0.6667, 0.508], ["N", 0.8333, 0.1667, 0.508], ["Ga", 0.0, 0.5, 0.4679], ["Ga", 0.1667, 0.8333, 0.4679], ["Ga", 0.0, 0.0, 0.4679], ["Ga", 0.1667, 0.3333, 0.4679], ["Ga", 0.3333, 0.6667, 0.4679], ["Ga", 0.3333, 0.1667, 0.4679], ["Ga", 0.5, 0.5, 0.4679], ["Ga", 0.6667, 0.8333, 0.4679], ["Ga", 0.5, 0.0, 0.4679], ["Ga", 0.6667, 0.3333, 0.4679], ["Ga", 0.8333, 0.6667, 0.4679], ["Ga", 0.8333, 0.1667, 0.4679], ["N", 0.1667, 0.6667, 0.4548], ["N", 0.3333, 1.0, 0.4548], ["N", 0.1667, 0.1667, 0.4548], ["N", 0.3333, 0.5, 0.4548], ["N", 0.5, 0.8333, 0.4548], ["N", 0.5, 0.3333, 0.4548], ["N", 0.6667, 0.6667, 0.4548], ["N", 0.8333, 1.0, 0.4548], ["N", 0.6667, 0.1667, 0.4548], ["N", 0.8333, 0.5, 0.4548], ["N", 0.0, 0.8333, 0.4548], ["N", 1.0, 0.3333, 0.4548], ["Ga", 0.1667, 0.6667, 0.4148], ["Ga", 0.3333, 1.0, 0.4148], ["Ga", 0.1667, 0.1667, 0.4148], ["Ga", 0.3333, 0.5, 0.4148], ["Ga", 0.5, 0.8333, 0.4148], ["Ga", 0.5, 0.3333, 0.4148], ["Ga", 0.6667, 0.6667, 0.4148], ["Ga", 0.8333, 1.0, 0.4148], ["Ga", 0.6667, 0.1667, 0.4148], ["Ga", 0.8333, 0.5, 0.4148], ["Ga", 0.0, 0.8333, 0.4148], ["Ga", 1.0, 0.3333, 0.4148], ["N", 0.0, 0.5, 0.4017], ["N", 0.1667, 0.8333, 0.4017], ["N", 0.0, 0.0, 0.4017], ["N", 0.1667, 0.3333, 0.4017], ["N", 0.3333, 0.6667, 0.4017], ["N", 0.3333, 0.1667, 0.4017], ["N", 0.5, 0.5, 0.4017], ["N", 0.6667, 0.8333, 0.4017], ["N", 0.5, 0.0, 0.4017], ["N", 0.6667, 0.3333, 0.4017], ["N", 0.8333, 0.6667, 0.4017], ["N", 0.8333, 0.1667, 0.4017], ["Ga", 0.0, 0.5, 0.3616], ["Ga", 0.1667, 0.8333, 0.3616], ["Ga", 0.0, 0.0, 0.3616], ["Ga", 0.1667, 0.3333, 0.3616], ["Ga", 0.3333, 0.6667, 0.3616], ["Ga", 0.3333, 0.1667, 0.3616], ["Ga", 0.5, 0.5, 0.3616], ["Ga", 0.6667, 0.8333, 0.3616], ["Ga", 0.5, 0.0, 0.3616], ["Ga", 0.6667, 0.3333, 0.3616], ["Ga", 0.8333, 0.6667, 0.3616], ["Ga", 0.8333, 0.1667, 0.3616], ["N", 0.1667, 0.6667, 0.3485], ["N", 0.3333, 1.0, 0.3485], ["N", 0.1667, 0.1667, 0.3485], ["N", 0.3333, 0.5, 0.3485], ["N", 0.5, 0.8333, 0.3485], ["N", 0.5, 0.3333, 0.3485], ["N", 0.6667, 0.6667, 0.3485], ["N", 0.8333, 1.0, 0.3485], ["N", 0.6667, 0.1667, 0.3485], ["N", 0.8333, 0.5, 0.3485], ["N", 0.0, 0.8333, 0.3485], ["N", 1.0, 0.3333, 0.3485], ["H", 0.3333, 1.0, 0.3276], ["H", 0.1667, 0.1667, 0.3276], ["H", 0.3333, 0.5, 0.3276], ["H", 0.5, 0.8333, 0.3276], ["H", 0.6667, 0.6667, 0.3276], ["H", 0.6667, 0.1667, 0.3276], ["H", 0.8333, 0.5, 0.3276], ["H", 0.0, 0.8333, 0.3276], ["H", 1.0, 0.3333, 0.3276], ["Ga", 0.9975, 0.4965, 0.9993], ["Ga", 0.1666, 0.8363, 0.9999], ["Ga", 0.9994, 0.001, 0.9998], ["Ga", 0.1644, 0.3343, 1.0], ["Ga", 0.3297, 0.6651, 0.0078], ["Ga", 0.3329, 0.1678, 0.9997], ["Ga", 0.4974, 0.503, 0.9963], ["Ga", 0.6669, 0.8319, 0.0066], ["Ga", 0.4993, 0.0046, 0.9985], ["Ga", 0.6684, 0.336, 0.0004], ["Ga", 0.834, 0.6662, 0.0008], ["Ga", 0.8283, 0.1654, 0.998], ["N", 0.1644, 0.6675, 0.0138], ["N", 0.3332, 0.0005, 0.0128], ["N", 0.1655, 0.1681, 0.0135], ["N", 0.332, 0.4995, 0.0135], ["N", 0.499, 0.8349, 0.0122], ["N", 0.4994, 0.3377, 0.0117], ["N", 0.6656, 0.6647, 0.0132], ["N", 0.8318, 0.0007, 0.013], ["N", 0.6642, 0.1661, 0.0135], ["N", 0.8345, 0.5007, 0.0139], ["N", 0.9997, 0.8358, 0.0132], ["N", 0.9959, 0.33, 0.0124], ["Ga", 0.1638, 0.6665, 0.0541], ["Ga", 0.3334, 0.0005, 0.0528], ["Ga", 0.1669, 0.1668, 0.0531], ["Ga", 0.3335, 0.4973, 0.0538], ["Ga", 0.5003, 0.8357, 0.0545], ["Ga", 0.5, 0.3338, 0.0522], ["Ga", 0.6664, 0.664, 0.0537], ["Ga", 0.8356, 0.0026, 0.0536], ["Ga", 0.6669, 0.1671, 0.0529], ["Ga", 0.8334, 0.4995, 0.0533], ["Ga", 0.0, 0.834, 0.0531], ["Ga", 0.9993, 0.3328, 0.0526], ["N", 0.0, 0.5, 0.0662], ["N", 0.1667, 0.8333, 0.0662], ["N", 0.0, 0.0, 0.0662], ["N", 0.1667, 0.3333, 0.0662], ["N", 0.3333, 0.6667, 0.0662], ["N", 0.3333, 0.1667, 0.0662], ["N", 0.5, 0.5, 0.0662], ["N", 0.6667, 0.8333, 0.0662], ["N", 0.5, 0.0, 0.0662], ["N", 0.6667, 0.3333, 0.0662], ["N", 0.8333, 0.6667, 0.0662], ["N", 0.8333, 0.1667, 0.0662], ["Ga", 0.0, 0.5, 0.1063], ["Ga", 0.1667, 0.8333, 0.1063], ["Ga", 0.0, 0.0, 0.1063], ["Ga", 0.1667, 0.3333, 0.1063], ["Ga", 0.3333, 0.6667, 0.1063], ["Ga", 0.3333, 0.1667, 0.1063], ["Ga", 0.5, 0.5, 0.1063], ["Ga", 0.6667, 0.8333, 0.1063], ["Ga", 0.5, 0.0, 0.1063], ["Ga", 0.6667, 0.3333, 0.1063], ["Ga", 0.8333, 0.6667, 0.1063], ["Ga", 0.8333, 0.1667, 0.1063], ["N", 0.1667, 0.6667, 0.1194], ["N", 0.3333, 1.0, 0.1194], ["N", 0.1667, 0.1667, 0.1194], ["N", 0.3333, 0.5, 0.1194], ["N", 0.5, 0.8333, 0.1194], ["N", 0.5, 0.3333, 0.1194], ["N", 0.6667, 0.6667, 0.1194], ["N", 0.8333, 1.0, 0.1194], ["N", 0.6667, 0.1667, 0.1194], ["N", 0.8333, 0.5, 0.1194], ["N", 0.0, 0.8333, 0.1194], ["N", 1.0, 0.3333, 0.1194], ["Ga", 0.1667, 0.6667, 0.1595], ["Ga", 0.3333, 1.0, 0.1595], ["Ga", 0.1667, 0.1667, 0.1595], ["Ga", 0.3333, 0.5, 0.1595], ["Ga", 0.5, 0.8333, 0.1595], ["Ga", 0.5, 0.3333, 0.1595], ["Ga", 0.6667, 0.6667, 0.1595], ["Ga", 0.8333, 1.0, 0.1595], ["Ga", 0.6667, 0.1667, 0.1595], ["Ga", 0.8333, 0.5, 0.1595], ["Ga", 0.0, 0.8333, 0.1595], ["Ga", 1.0, 0.3333, 0.1595], ["N", 0.0, 0.5, 0.1726], ["N", 0.1667, 0.8333, 0.1726], ["N", 0.0, 0.0, 0.1726], ["N", 0.1667, 0.3333, 0.1726], ["N", 0.3333, 0.6667, 0.1726], ["N", 0.3333, 0.1667, 0.1726], ["N", 0.5, 0.5, 0.1726], ["N", 0.6667, 0.8333, 0.1726], ["N", 0.5, 0.0, 0.1726], ["N", 0.6667, 0.3333, 0.1726], ["N", 0.8333, 0.6667, 0.1726], ["N", 0.8333, 0.1667, 0.1726], ["Ga", 0.0, 0.5, 0.2126], ["Ga", 0.1667, 0.8333, 0.2126], ["Ga", 0.0, 0.0, 0.2126], ["Ga", 0.1667, 0.3333, 0.2126], ["Ga", 0.3333, 0.6667, 0.2126], ["Ga", 0.3333, 0.1667, 0.2126], ["Ga", 0.5, 0.5, 0.2126], ["Ga", 0.6667, 0.8333, 0.2126], ["Ga", 0.5, 0.0, 0.2126], ["Ga", 0.6667, 0.3333, 0.2126], ["Ga", 0.8333, 0.6667, 0.2126], ["Ga", 0.8333, 0.1667, 0.2126], ["N", 0.1667, 0.6667, 0.2257], ["N", 0.3333, 1.0, 0.2257], ["N", 0.1667, 0.1667, 0.2257], ["N", 0.3333, 0.5, 0.2257], ["N", 0.5, 0.8333, 0.2257], ["N", 0.5, 0.3333, 0.2257], ["N", 0.6667, 0.6667, 0.2257], ["N", 0.8333, 1.0, 0.2257], ["N", 0.6667, 0.1667, 0.2257], ["N", 0.8333, 0.5, 0.2257], ["N", 0.0, 0.8333, 0.2257], ["N", 1.0, 0.3333, 0.2257], ["H", 0.3333, 1.0, 0.2466], ["H", 0.1667, 0.1667, 0.2466], ["H", 0.3333, 0.5, 0.2466], ["H", 0.5, 0.8333, 0.2466], ["H", 0.6667, 0.6667, 0.2466], ["H", 0.6667, 0.1667, 0.2466], ["H", 0.8333, 0.5, 0.2466], ["H", 0.0, 0.8333, 0.2466], ["H", 1.0, 0.3333, 0.2466], ["O", 0.4722, 0.3237, 0.6538], ["Ti", 0.163, 0.1746, 0.9493], ["O", 0.0887, 0.5769, 0.658], ["O", 0.6086, 0.8237, 0.7352], ["O", 0.9844, 0.6677, 0.9132], ["O", 0.4067, 0.5802, 0.7898], ["Ti", 0.3991, 0.8351, 0.861], ["O", 0.8894, 0.0331, 0.7438], ["O", 0.9604, 0.7145, 0.6633], ["O", 0.5408, 0.6084, 0.6935], ["O", 0.4045, 0.2108, 0.8742], ["O", 0.0421, 0.4915, 0.8187], ["Ti", 0.999, 0.6598, 0.9484], ["O", 0.1703, 0.3686, 0.6116], ["O", 0.1085, 0.6985, 0.7121], ["Ba", 0.0192, 0.9817, 0.6421], ["Ti", 0.8541, 0.1788, 0.7464], ["O", 0.3105, 0.6856, 0.6116], ["Ba", 0.5054, 0.857, 0.7906], ["Ba", 0.1659, 0.4068, 0.6984], ["O", 0.5164, 0.9708, 0.611], ["O", 0.6101, 0.1226, 0.808], ["O", 0.1509, 0.963, 0.8735], ["Ti", 0.6534, 0.1717, 0.9454], ["O", 0.299, 0.8271, 0.8323], ["Ba", 0.6427, 0.6524, 0.6471], ["O", 0.4665, 0.4775, 0.6115], ["Ti", 0.2772, 0.4447, 0.7689], ["Ti", 0.3248, 0.3439, 0.6336], ["O", 0.5031, 0.7532, 0.849], ["O", 0.8067, 0.9205, 0.8626], ["O", 0.1445, 0.1604, 0.9125], ["O", 0.801, 0.4301, 0.7787], ["Ti", 0.2114, 0.1426, 0.8774], ["O", 0.2704, 0.1869, 0.6113], ["Ba", 0.6517, 0.5602, 0.7982], ["O", 0.0006, 0.0276, 0.9624], ["O", 0.3547, 0.4237, 0.7371], ["Ti", 0.9877, 0.4635, 0.7853], ["O", 0.6707, 0.3753, 0.8768], ["O", 0.9065, 0.262, 0.7804], ["O", 0.6634, 0.1334, 0.6544], ["Ti", 0.188, 0.5314, 0.6306], ["O", 0.6641, 0.1252, 0.7495], ["Ba", 0.2897, 0.9469, 0.9196], ["O", 0.3336, 0.8626, 0.752], ["Ti", 0.6586, 0.2335, 0.7795], ["O", 0.322, 0.8185, 0.6641], ["Ti", 0.0247, 0.7995, 0.7811], ["Ti", 0.6083, 0.2591, 0.6437], ["Ba", 0.014, 0.6949, 0.8574], ["O", 0.3018, 0.1504, 0.9625], ["O", 0.1988, 0.2863, 0.7869], ["O", 0.1824, 0.952, 0.6777], ["Ti", 0.3533, 0.9038, 0.6308], ["O", 0.0174, 0.5166, 0.9623], ["O", 0.6374, 0.291, 0.6089], ["Ba", 0.9653, 0.0617, 0.8121], ["O", 0.632, 0.755, 0.9048], ["O", 0.1503, 0.9788, 0.7884], ["Ti", 0.7112, 0.0141, 0.6325], ["O", 0.4621, 0.3831, 0.8303], ["O", 0.7173, 0.1679, 0.9095], ["O", 0.7916, 0.1404, 0.9615], ["O", 0.774, 0.9528, 0.6589], ["O", 0.6547, 0.626, 0.7454], ["Ba", 0.8261, 0.5497, 0.7251], ["Ba", 0.6592, 0.5115, 0.9267], ["O", 0.8545, 0.1352, 0.611], ["Ti", 0.7702, 0.8388, 0.7521], ["O", 0.1552, 0.8159, 0.9626], ["O", 0.4914, 0.0203, 0.8724], ["O", 0.6717, 0.8441, 0.6117], ["O", 0.688, 0.3326, 0.9632], ["O", 0.9227, 0.7377, 0.8108], ["Ba", 0.2874, 0.1477, 0.7482], ["O", 0.509, 0.2525, 0.7763], ["Ba", 0.8376, 0.0135, 0.914], ["O", 0.921, 0.7961, 0.751], ["Ba", 0.3605, 0.5796, 0.9221], ["O", 0.1903, 0.8623, 0.6133], ["O", 0.8508, 0.6479, 0.613], ["Ti", 0.137, 0.7652, 0.6774], ["O", 0.2972, 0.4917, 0.6527], ["Ti", 0.504, 0.6243, 0.7265], ["O", 0.6793, 0.6087, 0.8576], ["O", 0.1799, 0.3361, 0.9623], ["Ba", 0.269, 0.4672, 0.8367], ["Ba", 0.3698, 0.1016, 0.8223], ["O", 0.3363, 0.6518, 0.7235], ["O", 0.4116, 0.0796, 0.6456], ["Ti", 0.526, 0.4173, 0.8638], ["Ti", 0.656, 0.7577, 0.868], ["O", 0.2882, 0.7353, 0.8889], ["O", 0.1466, 0.2007, 0.8506], ["O", 0.5033, 0.0116, 0.961], ["O", 0.0632, 0.6589, 0.7694], ["Ti", 0.9181, 0.565, 0.6383], ["O", 0.4162, 0.4622, 0.884], ["O", 0.1442, 0.4968, 0.7603], ["O", 0.8455, 0.6601, 0.9635], ["O", 0.5014, 0.5425, 0.9608], ["Ti", 0.5851, 0.1959, 0.889], ["Ti", 0.336, 0.1462, 0.6732], ["O", 0.0026, 0.4992, 0.6114], ["O", 0.7381, 0.8465, 0.7869], ["O", 0.9203, 0.3017, 0.7203], ["O", 0.7665, 0.4339, 0.6558], ["Ti", 0.2151, 0.6929, 0.7421], ["Ba", 0.5322, 0.9705, 0.7047], ["O", 0.5161, 0.1977, 0.922], ["O", 0.2122, 0.2157, 0.6661], ["O", 0.4254, 0.1637, 0.7035]]}, "structure_after_r2scan": {"lattice_angstrom": [[9.567, 5.524, 0.0], [-9.567, 5.524, 0.0], [0.0, 0.0, 48.863]], "sites_fractional": [["Ga", 0.9981, 0.4983, 0.574], ["Ga", 0.1711, 0.8351, 0.5759], ["Ga", 0.998, 0.0005, 0.5662], ["Ga", 0.1648, 0.3358, 0.5745], ["Ga", 0.3328, 0.6684, 0.5737], ["Ga", 0.3292, 0.1688, 0.5762], ["Ga", 0.4963, 0.4962, 0.5746], ["Ga", 0.664, 0.8301, 0.5751], ["Ga", 0.5057, 0.999, 0.5737], ["Ga", 0.6632, 0.3278, 0.5728], ["Ga", 0.8329, 0.6603, 0.5766], ["Ga", 0.837, 0.1654, 0.5747], ["N", 0.1644, 0.6682, 0.561], ["N", 0.3367, 0.0042, 0.5625], ["N", 0.1645, 0.1691, 0.5601], ["N", 0.3326, 0.5014, 0.5608], ["N", 0.4996, 0.8304, 0.5602], ["N", 0.4962, 0.3299, 0.561], ["N", 0.668, 0.6634, 0.5625], ["N", 0.8296, 0.996, 0.5597], ["N", 0.6705, 0.1638, 0.5606], ["N", 0.831, 0.4967, 0.5611], ["N", 0.0009, 0.8319, 0.5625], ["N", 0.9987, 0.3327, 0.5608], ["Ga", 0.1666, 0.6668, 0.5214], ["Ga", 0.3342, 0.0012, 0.5221], ["Ga", 0.1689, 0.1695, 0.5203], ["Ga", 0.3336, 0.5007, 0.5213], ["Ga", 0.4998, 0.8326, 0.521], ["Ga", 0.4992, 0.333, 0.5214], ["Ga", 0.6668, 0.6661, 0.5222], ["Ga", 0.8305, 0.9996, 0.5202], ["Ga", 0.6673, 0.166, 0.5211], ["Ga", 0.8332, 0.4995, 0.5214], ["Ga", 0.0001, 0.8305, 0.5211], ["Ga", 0.9998, 0.3332, 0.5213], ["N", 0.0, 0.5, 0.508], ["N", 0.1667, 0.8333, 0.508], ["N", 0.0, 0.0, 0.508], ["N", 0.1667, 0.3333, 0.508], ["N", 0.3333, 0.6667, 0.508], ["N", 0.3333, 0.1667, 0.508], ["N", 0.5, 0.5, 0.508], ["N", 0.6667, 0.8333, 0.508], ["N", 0.5, 0.0, 0.508], ["N", 0.6667, 0.3333, 0.508], ["N", 0.8333, 0.6667, 0.508], ["N", 0.8333, 0.1667, 0.508], ["Ga", 0.0, 0.5, 0.4679], ["Ga", 0.1667, 0.8333, 0.4679], ["Ga", 0.0, 0.0, 0.4679], ["Ga", 0.1667, 0.3333, 0.4679], ["Ga", 0.3333, 0.6667, 0.4679], ["Ga", 0.3333, 0.1667, 0.4679], ["Ga", 0.5, 0.5, 0.4679], ["Ga", 0.6667, 0.8333, 0.4679], ["Ga", 0.5, 0.0, 0.4679], ["Ga", 0.6667, 0.3333, 0.4679], ["Ga", 0.8333, 0.6667, 0.4679], ["Ga", 0.8333, 0.1667, 0.4679], ["N", 0.1667, 0.6667, 0.4548], ["N", 0.3333, 1.0, 0.4548], ["N", 0.1667, 0.1667, 0.4548], ["N", 0.3333, 0.5, 0.4548], ["N", 0.5, 0.8333, 0.4548], ["N", 0.5, 0.3333, 0.4548], ["N", 0.6667, 0.6667, 0.4548], ["N", 0.8333, 1.0, 0.4548], ["N", 0.6667, 0.1667, 0.4548], ["N", 0.8333, 0.5, 0.4548], ["N", 0.0, 0.8333, 0.4548], ["N", 1.0, 0.3333, 0.4548], ["Ga", 0.1667, 0.6667, 0.4148], ["Ga", 0.3333, 1.0, 0.4148], ["Ga", 0.1667, 0.1667, 0.4148], ["Ga", 0.3333, 0.5, 0.4148], ["Ga", 0.5, 0.8333, 0.4148], ["Ga", 0.5, 0.3333, 0.4148], ["Ga", 0.6667, 0.6667, 0.4148], ["Ga", 0.8333, 1.0, 0.4148], ["Ga", 0.6667, 0.1667, 0.4148], ["Ga", 0.8333, 0.5, 0.4148], ["Ga", 0.0, 0.8333, 0.4148], ["Ga", 1.0, 0.3333, 0.4148], ["N", 0.0, 0.5, 0.4017], ["N", 0.1667, 0.8333, 0.4017], ["N", 0.0, 0.0, 0.4017], ["N", 0.1667, 0.3333, 0.4017], ["N", 0.3333, 0.6667, 0.4017], ["N", 0.3333, 0.1667, 0.4017], ["N", 0.5, 0.5, 0.4017], ["N", 0.6667, 0.8333, 0.4017], ["N", 0.5, 0.0, 0.4017], ["N", 0.6667, 0.3333, 0.4017], ["N", 0.8333, 0.6667, 0.4017], ["N", 0.8333, 0.1667, 0.4017], ["Ga", 0.0, 0.5, 0.3616], ["Ga", 0.1667, 0.8333, 0.3616], ["Ga", 0.0, 0.0, 0.3616], ["Ga", 0.1667, 0.3333, 0.3616], ["Ga", 0.3333, 0.6667, 0.3616], ["Ga", 0.3333, 0.1667, 0.3616], ["Ga", 0.5, 0.5, 0.3616], ["Ga", 0.6667, 0.8333, 0.3616], ["Ga", 0.5, 0.0, 0.3616], ["Ga", 0.6667, 0.3333, 0.3616], ["Ga", 0.8333, 0.6667, 0.3616], ["Ga", 0.8333, 0.1667, 0.3616], ["N", 0.1667, 0.6667, 0.3485], ["N", 0.3333, 1.0, 0.3485], ["N", 0.1667, 0.1667, 0.3485], ["N", 0.3333, 0.5, 0.3485], ["N", 0.5, 0.8333, 0.3485], ["N", 0.5, 0.3333, 0.3485], ["N", 0.6667, 0.6667, 0.3485], ["N", 0.8333, 1.0, 0.3485], ["N", 0.6667, 0.1667, 0.3485], ["N", 0.8333, 0.5, 0.3485], ["N", 0.0, 0.8333, 0.3485], ["N", 1.0, 0.3333, 0.3485], ["H", 0.3333, 1.0, 0.3276], ["H", 0.1667, 0.1667, 0.3276], ["H", 0.3333, 0.5, 0.3276], ["H", 0.5, 0.8333, 0.3276], ["H", 0.6667, 0.6667, 0.3276], ["H", 0.6667, 0.1667, 0.3276], ["H", 0.8333, 0.5, 0.3276], ["H", 0.0, 0.8333, 0.3276], ["H", 1.0, 0.3333, 0.3276], ["Ga", 0.9998, 0.4976, 0.999], ["Ga", 0.1701, 0.8376, 0.9999], ["Ga", 0.0021, 0.0021, 0.9996], ["Ga", 0.1672, 0.3356, 0.9999], ["Ga", 0.332, 0.6654, 0.0069], ["Ga", 0.3361, 0.1687, 0.9999], ["Ga", 0.5013, 0.5053, 0.9964], ["Ga", 0.6687, 0.8317, 0.0056], ["Ga", 0.5026, 0.0061, 0.9982], ["Ga", 0.6715, 0.3374, 0.0002], ["Ga", 0.8378, 0.6678, 0.0007], ["Ga", 0.831, 0.1664, 0.9981], ["N", 0.1671, 0.6682, 0.0138], ["N", 0.3367, 0.0018, 0.013], ["N", 0.1682, 0.169, 0.0136], ["N", 0.3348, 0.5006, 0.0136], ["N", 0.5014, 0.8356, 0.0122], ["N", 0.5024, 0.3391, 0.0118], ["N", 0.6698, 0.6665, 0.0135], ["N", 0.8339, 0.0007, 0.0129], ["N", 0.6668, 0.1673, 0.0136], ["N", 0.8375, 0.502, 0.0139], ["N", 0.0034, 0.8375, 0.0133], ["N", 0.9988, 0.3315, 0.0124], ["Ga", 0.1642, 0.6666, 0.0537], ["Ga", 0.3338, 0.0006, 0.0527], ["Ga", 0.1671, 0.1669, 0.0529], ["Ga", 0.3336, 0.4976, 0.0536], ["Ga", 0.5006, 0.8358, 0.054], ["Ga", 0.5005, 0.3341, 0.0521], ["Ga", 0.667, 0.6646, 0.0535], ["Ga", 0.8356, 0.0024, 0.0533], ["Ga", 0.667, 0.1672, 0.0527], ["Ga", 0.8337, 0.4997, 0.0531], ["Ga", 0.0004, 0.8343, 0.0529], ["Ga", 0.9995, 0.333, 0.0524], ["N", 0.0, 0.5, 0.0662], ["N", 0.1667, 0.8333, 0.0662], ["N", 0.0, 0.0, 0.0662], ["N", 0.1667, 0.3333, 0.0662], ["N", 0.3333, 0.6667, 0.0662], ["N", 0.3333, 0.1667, 0.0662], ["N", 0.5, 0.5, 0.0662], ["N", 0.6667, 0.8333, 0.0662], ["N", 0.5, 0.0, 0.0662], ["N", 0.6667, 0.3333, 0.0662], ["N", 0.8333, 0.6667, 0.0662], ["N", 0.8333, 0.1667, 0.0662], ["Ga", 0.0, 0.5, 0.1063], ["Ga", 0.1667, 0.8333, 0.1063], ["Ga", 0.0, 0.0, 0.1063], ["Ga", 0.1667, 0.3333, 0.1063], ["Ga", 0.3333, 0.6667, 0.1063], ["Ga", 0.3333, 0.1667, 0.1063], ["Ga", 0.5, 0.5, 0.1063], ["Ga", 0.6667, 0.8333, 0.1063], ["Ga", 0.5, 0.0, 0.1063], ["Ga", 0.6667, 0.3333, 0.1063], ["Ga", 0.8333, 0.6667, 0.1063], ["Ga", 0.8333, 0.1667, 0.1063], ["N", 0.1667, 0.6667, 0.1194], ["N", 0.3333, 1.0, 0.1194], ["N", 0.1667, 0.1667, 0.1194], ["N", 0.3333, 0.5, 0.1194], ["N", 0.5, 0.8333, 0.1194], ["N", 0.5, 0.3333, 0.1194], ["N", 0.6667, 0.6667, 0.1194], ["N", 0.8333, 1.0, 0.1194], ["N", 0.6667, 0.1667, 0.1194], ["N", 0.8333, 0.5, 0.1194], ["N", 0.0, 0.8333, 0.1194], ["N", 1.0, 0.3333, 0.1194], ["Ga", 0.1667, 0.6667, 0.1595], ["Ga", 0.3333, 1.0, 0.1595], ["Ga", 0.1667, 0.1667, 0.1595], ["Ga", 0.3333, 0.5, 0.1595], ["Ga", 0.5, 0.8333, 0.1595], ["Ga", 0.5, 0.3333, 0.1595], ["Ga", 0.6667, 0.6667, 0.1595], ["Ga", 0.8333, 1.0, 0.1595], ["Ga", 0.6667, 0.1667, 0.1595], ["Ga", 0.8333, 0.5, 0.1595], ["Ga", 0.0, 0.8333, 0.1595], ["Ga", 1.0, 0.3333, 0.1595], ["N", 0.0, 0.5, 0.1726], ["N", 0.1667, 0.8333, 0.1726], ["N", 0.0, 0.0, 0.1726], ["N", 0.1667, 0.3333, 0.1726], ["N", 0.3333, 0.6667, 0.1726], ["N", 0.3333, 0.1667, 0.1726], ["N", 0.5, 0.5, 0.1726], ["N", 0.6667, 0.8333, 0.1726], ["N", 0.5, 0.0, 0.1726], ["N", 0.6667, 0.3333, 0.1726], ["N", 0.8333, 0.6667, 0.1726], ["N", 0.8333, 0.1667, 0.1726], ["Ga", 0.0, 0.5, 0.2126], ["Ga", 0.1667, 0.8333, 0.2126], ["Ga", 0.0, 0.0, 0.2126], ["Ga", 0.1667, 0.3333, 0.2126], ["Ga", 0.3333, 0.6667, 0.2126], ["Ga", 0.3333, 0.1667, 0.2126], ["Ga", 0.5, 0.5, 0.2126], ["Ga", 0.6667, 0.8333, 0.2126], ["Ga", 0.5, 0.0, 0.2126], ["Ga", 0.6667, 0.3333, 0.2126], ["Ga", 0.8333, 0.6667, 0.2126], ["Ga", 0.8333, 0.1667, 0.2126], ["N", 0.1667, 0.6667, 0.2257], ["N", 0.3333, 1.0, 0.2257], ["N", 0.1667, 0.1667, 0.2257], ["N", 0.3333, 0.5, 0.2257], ["N", 0.5, 0.8333, 0.2257], ["N", 0.5, 0.3333, 0.2257], ["N", 0.6667, 0.6667, 0.2257], ["N", 0.8333, 1.0, 0.2257], ["N", 0.6667, 0.1667, 0.2257], ["N", 0.8333, 0.5, 0.2257], ["N", 0.0, 0.8333, 0.2257], ["N", 1.0, 0.3333, 0.2257], ["H", 0.3333, 1.0, 0.2466], ["H", 0.1667, 0.1667, 0.2466], ["H", 0.3333, 0.5, 0.2466], ["H", 0.5, 0.8333, 0.2466], ["H", 0.6667, 0.6667, 0.2466], ["H", 0.6667, 0.1667, 0.2466], ["H", 0.8333, 0.5, 0.2466], ["H", 0.0, 0.8333, 0.2466], ["H", 1.0, 0.3333, 0.2466], ["O", 0.4784, 0.3213, 0.6537], ["Ti", 0.1718, 0.1784, 0.9498], ["O", 0.0964, 0.5732, 0.6581], ["O", 0.6314, 0.8433, 0.7364], ["O", 0.9941, 0.6752, 0.9136], ["O", 0.4391, 0.5989, 0.7921], ["Ti", 0.4147, 0.8433, 0.8618], ["O", 0.9156, 0.0581, 0.7436], ["O", 0.9692, 0.7099, 0.6643], ["O", 0.5478, 0.6229, 0.6942], ["O", 0.4227, 0.2242, 0.8749], ["O", 0.0553, 0.5097, 0.8214], ["Ti", 0.0079, 0.6651, 0.9485], ["O", 0.1736, 0.3639, 0.6116], ["O", 0.1295, 0.701, 0.7125], ["Ba", 0.0241, 0.972, 0.6429], ["Ti", 0.8809, 0.2037, 0.7475], ["O", 0.3143, 0.6806, 0.6114], ["Ba", 0.5271, 0.871, 0.7915], ["Ba", 0.1959, 0.4307, 0.6993], ["O", 0.5199, 0.9698, 0.6108], ["O", 0.6269, 0.1336, 0.8082], ["O", 0.169, 0.9754, 0.8736], ["Ti", 0.6604, 0.1767, 0.9455], ["O", 0.3153, 0.8334, 0.833], ["Ba", 0.6426, 0.6481, 0.6474], ["O", 0.4719, 0.4732, 0.6114], ["Ti", 0.3061, 0.4656, 0.7712], ["Ti", 0.3284, 0.3383, 0.6336], ["O", 0.5219, 0.764, 0.8509], ["O", 0.8235, 0.9313, 0.8642], ["O", 0.1577, 0.1676, 0.9131], ["O", 0.8161, 0.4409, 0.7808], ["Ti", 0.2292, 0.1545, 0.878], ["O", 0.2738, 0.181, 0.6112], ["Ba", 0.6764, 0.581, 0.799], ["O", 0.0086, 0.0302, 0.9624], ["O", 0.3814, 0.4436, 0.7392], ["Ti", 0.0044, 0.4769, 0.7876], ["O", 0.6883, 0.3851, 0.8781], ["O", 0.9327, 0.279, 0.782], ["O", 0.6694, 0.1303, 0.6546], ["Ti", 0.1925, 0.5271, 0.6305], ["O", 0.6901, 0.1476, 0.7493], ["Ba", 0.2997, 0.9516, 0.9193], ["O", 0.3437, 0.8762, 0.7543], ["Ti", 0.6732, 0.2463, 0.7798], ["O", 0.3329, 0.8147, 0.6639], ["Ti", 0.05, 0.8187, 0.7822], ["Ti", 0.6154, 0.2573, 0.6439], ["Ba", 0.0306, 0.7019, 0.8572], ["O", 0.311, 0.1547, 0.9628], ["O", 0.2259, 0.3069, 0.7893], ["O", 0.1934, 0.9479, 0.6772], ["Ti", 0.3598, 0.9044, 0.6312], ["O", 0.0237, 0.5194, 0.9623], ["O", 0.6413, 0.2894, 0.609], ["Ba", 0.9875, 0.0756, 0.8133], ["O", 0.6505, 0.7658, 0.9067], ["O", 0.1753, 0.9975, 0.7904], ["Ti", 0.7192, 0.0132, 0.6329], ["O", 0.4863, 0.3992, 0.8311], ["O", 0.7293, 0.1777, 0.9104], ["O", 0.7996, 0.1448, 0.9617], ["O", 0.7889, 0.9554, 0.6584], ["O", 0.6861, 0.6503, 0.7454], ["Ba", 0.857, 0.5652, 0.7281], ["Ba", 0.673, 0.527, 0.9261], ["O", 0.8585, 0.1361, 0.6108], ["Ti", 0.7966, 0.8631, 0.7523], ["O", 0.1651, 0.8204, 0.9628], ["O", 0.5042, 0.0281, 0.8733], ["O", 0.6764, 0.8428, 0.6118], ["O", 0.6946, 0.3382, 0.9633], ["O", 0.9447, 0.7578, 0.8116], ["Ba", 0.2969, 0.1616, 0.7491], ["O", 0.5219, 0.2605, 0.776], ["Ba", 0.8536, 0.0278, 0.9141], ["O", 0.952, 0.8253, 0.7526], ["Ba", 0.3749, 0.5933, 0.9219], ["O", 0.1953, 0.8597, 0.6136], ["O", 0.8563, 0.6481, 0.6137], ["Ti", 0.149, 0.7614, 0.6775], ["O", 0.3062, 0.4898, 0.6519], ["Ti", 0.5289, 0.6429, 0.7281], ["O", 0.7039, 0.622, 0.8599], ["O", 0.1877, 0.3399, 0.9626], ["Ba", 0.2889, 0.4812, 0.8377], ["Ba", 0.3902, 0.1144, 0.8231], ["O", 0.3594, 0.6691, 0.7272], ["O", 0.42, 0.0788, 0.6462], ["Ti", 0.547, 0.4308, 0.8646], ["Ti", 0.6745, 0.7679, 0.8698], ["O", 0.3019, 0.7435, 0.8897], ["O", 0.1655, 0.2166, 0.8519], ["O", 0.5106, 0.0125, 0.9609], ["O", 0.0675, 0.6649, 0.7689], ["Ti", 0.9247, 0.5633, 0.6388], ["O", 0.4385, 0.4782, 0.8849], ["O", 0.1747, 0.5228, 0.7656], ["O", 0.8545, 0.6664, 0.9637], ["O", 0.5117, 0.5578, 0.9617], ["Ti", 0.5972, 0.205, 0.8897], ["Ti", 0.3413, 0.144, 0.6735], ["O", 0.0082, 0.4984, 0.6114], ["O", 0.7632, 0.8696, 0.7872], ["O", 0.9573, 0.3401, 0.7237], ["O", 0.7734, 0.4307, 0.6559], ["Ti", 0.2313, 0.7039, 0.7446], ["Ba", 0.532, 0.9747, 0.7073], ["O", 0.5247, 0.2015, 0.9227], ["O", 0.2187, 0.2134, 0.6657], ["O", 0.4275, 0.163, 0.7042]]}, "definitions": "The barrier for holes is the channel's valence edge less the insulator's, and that for electrons is the insulator's conduction edge less the channel's. By our own rule, the glass's valence edge passes over one filled level for every 20 anions, which in oxides usually puts it 0.2 to 0.7 eV under the highest, and with nitrogen can put it further. Its conduction edge passes over up to as many empty levels that are spread over fewer than ten atoms.", "run_times": ["r²SCAN and HSE06 on the channel's crystal (4 atoms): 11 s on 16 vCPUs (Intel Xeon).", "melt, quench and vibrations of the glass with PET-MAD, 6 runs (99 atoms): 2,505 to 2,643 s each on 4 vCPUs (AMD EPYC).", "r²SCAN relaxation of the glass in the DFT code, 6 runs (99 atoms): 275 to 1,051 s each on 16 vCPUs (Intel Xeon).", "levels of the glass in the DFT code, once with HSE06 and twice with dielectric-dependent PBE0, 6 runs (99 atoms): 404 to 877 s each on 16 vCPUs (Intel Xeon).", "melt and quench of the insulator on the channel with PET-MAD, 10 runs (281 atoms): 1,150 to 4,694 s each on 16 vCPUs (AMD EPYC).", "r²SCAN relaxation of the stack in the DFT code, 10 runs (371 atoms): 563 to 2,045 s each on 16 vCPUs (Intel Xeon)."]}